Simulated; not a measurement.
{"formula": "KPuO(AsO4)", "space_group": "C2/c", "property": "refractive index and optical absorption", "method": {"name": "r²SCAN by independent particles, moved to HSE06's gap, without excitons, local fields, phonons or spin–orbit coupling", "program": "dft", "known_error": "We have no test on magnets, and in our tests on 54 other crystals with direct gaps over 1.2 eV, it missed the refractive index measured below the gap by 3% on average."}, "notes": ["Spin–orbit coupling, which is left out, splits a partly filled f shell, and may change the gap and this spectrum markedly.", "The onsets share the error of HSE06's gap. We have no test on such magnets, and in our tests on four magnetic dioxides of actinides HSE06 missed the measured gap by 0.3 eV on average.", "Coordinates of k are in the reciprocal axes of the conventional cell.", "The remaining notes are on the crystal's structure and ground state.", "A partly filled 5f shell has several states in r²SCAN, and a calculation can end in one that is up to 0.1 eV per atom above the lowest, with another gap and another ranking of the magnetic orders.", "r²SCAN puts the filled 5f levels of plutonium too high and the empty ones too low, so the real gap may be much wider than r²SCAN's, as it was by 1.5 to 2 eV in our tests of three dioxides.", "With spin–orbit coupling a gap in r²SCAN is usually too narrow, so it needn't be nearer the real one than the gap without.", "r²SCAN can choose the wrong magnetic order, or give one to a crystal that really has none."], "caution": "Some of these results are doubtful; see the notes after them.", "values": {"refractive_index_at_long_wavelengths": 1.84, "electronic_permittivity": 3.38, "refractive_index_at_589_nm": 1.9, "refractive_index_at_589_nm_by_polarisation": {"perpendicular to the bc plane": 1.74, "along b": 1.79, "along c": 2.15}, "birefringence_at_long_wavelengths": 0.306, "birefringence_at_589_nm": 0.41, "abbe_number": 13, "onset_of_direct_absorption_at_1_per_μm_eV": 3.15, "onset_above_band_gap_eV": 0.4, "onset_of_direct_absorption_at_10_per_μm_eV": 3.27, "direct_absorption_at_589_nm_per_μm": 0, "efficiency_of_an_ideal_solar_cell_0.5_μm_thick_by_direct_absorption_percent": 3.0}, "structure": {"cell": {"a": 7.41, "b": 9.816, "c": 7.884, "beta": 114.99}, "sites": [["K", "4e", 0, 0.3341, 0.25], ["Pu", "4a", 0, 0, 0], ["As", "4e", 0, 0.6845, 0.25], ["O", "4e", 0, 0.0683, 0.25], ["O", "8f", 0.0911, 0.2163, 0.6276], ["O", "8f", 0.1785, 0.4194, 0.9]], "relaxed_in": "r²SCAN", "starting_structure": "a calculated one from the Alexandria database"}, "ground_state": {"method": "r²SCAN", "program": "dft", "energy_above_hull_meV_per_atom": 10, "magnetic_order": "ferromagnetic", "kind_of_order_is_decided_in_this_method": false}, "notes_on_the_results": {"notes": ["Every transition is moved up by 1.83 eV, which makes the least direct gap 2.76 eV, as in HSE06. That is also its band gap, to within 0.02 eV.", "The transition across r²SCAN's least direct gap, at a point near k = (0.33, 0, −0.01), is forbidden or nearly so: its Kane energy 2|p|²/m is under 0.01 eV. No transition at that point up to 3.0 eV higher has a mean Kane energy of 1 eV.", "Direct absorption that is under 1 per μm, but can still matter in a thick piece, begins at the least direct gap of 2.76 eV.", "Some polarisation reaches 1 per μm at 3.14 eV, and at 3.40 eV all of them do, a spread of 0.26 eV. The first polarisation lies along c and the last perpendicular to the bc plane, 88° apart.", "Up to 10 eV, the mean ε₂, smoothed by 0.1 eV, has peaks of 2.3 at 3.4 eV, 2.8 at 7.5 eV and 2.7 at 9.3 eV.", "Sunlight (AM1.5G) offers 3.5 mA/cm² above the band gap of 2.75 eV, of which a film 500 nm thick on a mirror, with no reflection at its front, absorbs 1.3. With only the radiative loss of a perfect absorber with that gap, a film's efficiency would be 3.0%. That is as uncertain as the absorption near the edge.", "The shift exceeds the gap that it corrects, so the strength of the absorption near the edge is uncertain. Where that absorption is strong, the index is uncertain too, even at long wavelengths. In a magnet one shift for all transitions is crude, and those within an ion's own shell, which colour many such crystals, are missing. Local fields, which are strong in a molecule or a molecular ion, would lower the index most along its bonds, and can halve the birefringence. With Pu, spin–orbit coupling could lower the edge by anything from almost nothing to about 1.2 eV, and no value from this spectrum is corrected for that. If p, d or f levels of Pu form a band edge, spin–orbit coupling mixes them, which can brighten a weak or forbidden transition, though not one that parity forbids, and can shrink the spread between polarisations. r²SCAN misplaces the f levels of Pu, so the transitions from or to them are unreliable.", "The remaining notes are on the crystal's structure and ground state.", "The ground state's moments on plutonium are the spins alone, without the orbital moments that spin–orbit coupling brings. The real moments on plutonium, and their order, may be quite different, or they may vanish.", "The magnetic order is undecided, since the lowest states are too close to rank with confidence."]}, "run_times": {"this_property": ["HSE06 single point with band energies, 2 runs (16 atoms, 30 k-points, bands at 6 k-points, spin-polarised): 9.1 to 13 min each on 16 vCPUs (Intel Xeon).", "PBEsol+U single point, 2 runs (16 atoms, 12 k-points, spin-polarised): 20 to 28 s each on 4 vCPUs (Intel Xeon).", "PBEsol+U search for the lowest filling of the orbitals (16 atoms, 12 k-points, spin-polarised, light settings): 67 s on 4 vCPUs (Intel Xeon).", "r²SCAN single point with independent-particle optics, 2 runs (16 atoms, 180 k-points, spin-polarised): 80 s (1 k-point for the optics, 46 empty bands) and 15 min (78 empty bands, k·p interpolation between the k-points) on 16 vCPUs (Intel Xeon).", "Together these used 10 vCPU-hours."]}}